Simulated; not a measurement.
{"formula": "La(SeO3)F", "space_group": "P2_1/m", "property": "Seebeck coefficient against doping and temperature", "of": {"carriers": "electrons"}, "method": {"name": "Boltzmann equation at a constant relaxation time, on HSE06's bands with spin–orbit coupling", "program": "The DFT code and BoltzTraP2 26.3.1", "known_error": "In our only tests with gaps over 1 eV in r²SCAN, on three oxides and TiCoSb, whose gaps reach 2.2 eV, it fell short of all 14 measured coefficients, typically by a third. Our tests had bands that were fitted to HSE06's levels at fewer k-points."}, "notes": ["Each mass is that of one parabolic band with as many electrons and the same conductivity or Seebeck coefficient.", "The values without an axis are for grains of all orientations side by side. In so low a symmetry the axes are the conductivity's principal ones, which are found anew at each doping and temperature.", "While one sign of carrier conducts, the coefficient depends on how the relaxation time changes with energy, and not on its length. The second set of values has scattering in proportion to the density of states, which in doped crystals missed measurements by more, nearly always falling short, and sometimes had the wrong sign.", "Doping only moves the Fermi level in the static crystal's bands, which is crude at 10²¹ per cm³. Phonon drag and polarons are left out, and whether the crystal can be so doped or so heated isn't calculated.", "The remaining notes are on the crystal's structure and ground state.", "The gap in r²SCAN is typically 20 to 30% too narrow, by our tests."], "caution": "Some of these results are doubtful; see the notes after them.", "structure": {"cell": {"a": 4.693, "b": 7.404, "c": 6.8, "beta": 98.19}, "sites": [["La", "2e", 0.0505, 0.25, 0.146], ["Se", "2e", 0.8122, 0.25, 0.6496], ["O", "2e", 0.068, 0.25, 0.5017], ["O", "4f", 0.0816, 0.5791, 0.1847], ["F", "2e", 0.5515, 0.25, 0.1597]], "relaxed_in": "r²SCAN", "starting_structure": "a guess, made by putting other elements into another crystal's structure, and relaxing or resizing it with learned potentials"}, "values": {"net_doping_per_cm3": [1e+18, 1e+19, 1e+20, 1e+21], "seebeck_coefficient_microvolt_per_K": {"300 K": [-653, -456, -262, -102], "600 K": [-745, -546, -350, -163], "900 K": [-787, -589, -391, -196]}, "seebeck_coefficient_with_scattering_by_density_of_states_microvolt_per_K": {"300 K": [-598, -400, -209, -65], "600 K": [-694, -496, -301, -129], "900 K": [-752, -553, -357, -173]}, "seebeck_coefficient_by_axis_microvolt_per_K": {"best conducting": {"300 K": [-642, -444, -251, -90], "600 K": [-728, -529, -364, -179], "900 K": [-805, -606, -408, -214]}, "second": {"300 K": [-657, -459, -268, -113], "600 K": [-759, -561, -332, -147], "900 K": [-770, -572, -374, -182]}, "third": {"300 K": [-677, -479, -283, -106], "600 K": [-751, -552, -354, -158], "900 K": [-780, -581, -382, -181]}}, "conductivity_over_relaxation_time_1e18_per_ohm_m_s": {"300 K": [0.011, 0.11, 1.1, 11], "600 K": [0.011, 0.11, 1.1, 11], "900 K": [0.01, 0.1, 1.0, 10]}, "conductivity_over_relaxation_time_by_axis_1e18_per_ohm_m_s": {"best conducting": {"300 K": [0.016, 0.16, 1.6, 14], "600 K": [0.013, 0.13, 1.3, 14], "900 K": [0.014, 0.14, 1.4, 14]}, "second": {"300 K": [0.013, 0.13, 1.3, 13], "600 K": [0.013, 0.13, 1.3, 12], "900 K": [0.012, 0.12, 1.2, 11]}, "third": {"300 K": [0.0056, 0.056, 0.58, 6.6], "600 K": [0.0062, 0.062, 0.62, 6.1], "900 K": [0.0058, 0.058, 0.58, 5.5]}}, "fermi_level_above_the_conduction_band_bottom_eV": {"300 K": [-0.13, -0.07, 0.0, 0.1], "600 K": [-0.32, -0.2, -0.08, 0.07], "900 K": [-0.53, -0.35, -0.17, 0.04]}, "conductivity_mass_in_electron_masses": {"300 K": [2.5, 2.5, 2.5, 2.5], "600 K": [2.6, 2.6, 2.6, 2.6], "900 K": [2.7, 2.7, 2.7, 2.8]}, "seebeck_mass_in_electron_masses": {"300 K": [3.5, 3.5, 3.5, 3.7], "600 K": [3.5, 3.5, 3.5, 3.4], "900 K": [3.2, 3.2, 3.2, 3.1]}, "highest_power_factor_over_relaxation_time_1e10_W_per_m_K2_s": {"300 K": 12, "600 K": 28, "900 K": 39}, "doping_at_that_power_factor_per_cm3": {"300 K": 7e+20, "600 K": 1e+21, "900 K": 1e+21}, "seebeck_coefficient_at_that_power_factor_microvolt_per_K": {"300 K": -122, "600 K": -163, "900 K": -196}, "gap_of_these_bands_eV": 5.68}, "ground_state": {"method": "r²SCAN", "program": "dft", "energy_above_hull_meV_per_atom": 57, "magnetic_order": "none"}, "notes_on_the_results": {"notes": ["HSE06's levels were calculated at every k-point. A rough fit to them, from r²SCAN's bands, served only to choose the first of those k-points.", "The bands have a gap of 5.68 eV, against a gap of 4.62 eV in r²SCAN with spin–orbit coupling. HSE06 places f bands only roughly, so these results would be unreliable if the narrow f bands of La lay near a band edge, which this calculation doesn't tell.", "Within 0.3 eV of their bottom, the conduction bands have minima at the zone-boundary point k = (0.5, 0, −0.5) (one valley). Here k is in the reciprocal axes of the conventional cell. Valleys with a barrier of under 15 meV between them count as one. Where two bands cross, the interpolation can make the crossing look like a valley.", "The sums count the calculated bands' states within 1.2 eV of the band edges, with BoltzTraP2's limit on the Fermi function's argument (fd._FD_XMAX) set to 60. For the second set, our script finds the mean squared velocity at each energy in bins of 0.005 meV, on up to eight randomly shifted k-meshes.", "BoltzTraP2 interpolated the bands from 251 k-points that symmetry leaves distinct, and misses further points near the edges by about 2 meV. As a check, the sums were repeated with those further points in the interpolation, with other random shifts. That changes the given tables of Seebeck coefficients and conductivities by 1% or less, with a coefficient's size taken as at least 86 μV/K and at most 500.", "The highest power factor is sought among the dopings of 10¹⁷ to 10²¹ per cm³ that give the coefficient the carriers' own sign, and leave the Fermi level within 0.5 eV of the gap. At 600 and 900 K it is still rising at one of those limits.", "The remaining notes are on the crystal's structure and ground state.", "Another structure of this formula, one from the Materials Project in space group P2_1/c, lies 53 meV per atom below the crystal."]}, "run_times": {"this_property": ["r²SCAN+SOC single point with band energies, 5 runs (12 atoms, 45 k-points): from 13 s (bands at 9 k-points) to 37 s (bands at 98 k-points) on 16 vCPUs (Intel Xeon), summing to 2.2 min.", "Gaussian-process model of a hybrid's correction to the bands, 4 runs: 1 to 3 s each on 4 vCPUs (AMD EPYC), summing to 8 s.", "HSE06+SOC single point with band energies, 3 runs (12 atoms, 20 k-points, light settings): from 65 s (bands at 13 k-points) to 2.5 min (bands at 18 k-points) on 16 vCPUs (Intel Xeon), summing to 5.2 min.", "HSE06+SOC single point with band energies, 3 runs (12 atoms, 20 k-points, light settings): from 8.9 min (bands at 133 k-points) to 13 min (bands at 132 k-points) on 16 vCPUs (Intel Xeon), summing to 34 min.", "BoltzTraP2, band interpolation and Boltzmann transport, 2 runs (12 atoms, 9 bands): 11 s (251 irreducible k-points) and 11 s (287 irreducible k-points) on 4 vCPUs (AMD EPYC).", "BoltzTraP2, band interpolation and search for valleys (12 atoms, 9 bands, 251 irreducible k-points): 3 s on 4 vCPUs (AMD EPYC).", "Together these used 11 vCPU-hours."]}}